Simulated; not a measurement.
{"formula": "MgPd6Zn5", "space_group": "Cmmm", "property": "optical response and colour of a metal", "method": {"name": "r²SCAN", "program": "dft", "known_error": "In our tests on 21 metals, its reflectance near 633 nm missed the measured one by 4 percentage points in the median, but by 19 to 28 in copper, TiN and AuAl₂, and in an earlier test by 38 in VN."}, "notes": ["The spectrum is that of independent particles, without local fields or spin–orbit coupling. The free electrons' damping isn't calculated, but taken as 0.1 eV. The transitions between bands are smeared by 0.1 eV, and their lifetimes, which would smooth peaks and dips, are left out.", "A reflectance is a flat surface's at normal incidence, and the colour is that of its mirror reflection in daylight. They and ε are means over polarisations. The film is free-standing and has that mean ε, and the sunlight is AM1.5G. The sphere is far smaller than the wavelength, and a value for a range is a mean over photon energy.", "The lowest plasmon is taken as the first energy at which ε₁ rises through zero with an ε₂ under 2, or under 5 if that zero is sharp."], "values": {"unscreened_plasma_energy_of_free_electrons_eV": 6.95, "least_unscreened_plasma_energy_over_polarisations_eV": 5.94, "polarisation_of_plasmon_and_onset": "along c", "lowest_plasmon_eV": null, "interband_onset_eV": null, "reflectance_percent": {"450 nm": 48, "550 nm": 57, "633 nm": 63, "650 nm": 65}, "permittivity_at_633_nm": {"ε1": -6.9, "ε2": 10}, "interband_ε2": {"0.5 eV": 23, "0.75 eV": 17, "1 eV": 15, "1.25 eV": 13, "1.5 eV": 11, "2 eV": 9.8, "3 eV": 8.7, "5 eV": 6.6}, "plasmonic_quality_−ε1/ε2_at_633_nm": 0.66, "colour_CIELAB": {"L*": 80, "a*": 2, "b*": 8, "C*": 9}, "sunlight_absorbed_by_an_opaque_piece_percent": 32, "daylight_through_a_10_nm_film_percent": 38, "width_of_hyperbolic_range_eV": 0.0, "absorption_of_a_small_sphere_in_water_um2_per_um3": {"400 to 700 nm": 26, "700 to 1350 nm": 4.8}, "mean_interband_ε2_from_800_to_2500_nm": 15}, "structure": {"cell": {"a": 4.107, "b": 12.331, "c": 6.708}, "sites": [["Mg", "2a", 0, 0, 0], ["Pd", "4l", 0, 0.5, 0.256], ["Pd", "8n", 0, 0.1683, 0.2539], ["Zn", "2d", 0, 0, 0.5], ["Zn", "4i", 0, 0.3327, 0], ["Zn", "4j", 0, 0.3341, 0.5]], "relaxed_in": "r²SCAN", "starting_structure": "a calculated one from the Alexandria database"}, "ground_state": {"method": "r²SCAN", "program": "dft", "energy_above_hull_meV_per_atom": 1, "magnetic_order": "none"}, "notes_on_the_results": {"notes": ["The free electrons' plasma energy is 6.95 eV (5.9 along a, 5.9 along b and 8.6 along c). The plasmon is given for light polarised along c, where the crystal conducts best. That polarisation's ε₁ first rises through zero at 4.21 eV, but with an ε₂ of 5.7 that is too damped to count as a plasmon. That polarisation has no plasmon up to 24 eV.", "For light polarised along c, the ε₂ of the transitions between bands is already over 1 at 0.3 eV, the lowest energy that is looked at, so no onset is given.", "At 633 nm, by axis, ε is −4.5 + 13i along a, −4.5 + 13i along b and −12 + 5.5i along c. Depending on the polarisation, it reflects 55% along a, 55% along b and 80% along c, a contrast of 25 points.", "The absorption of a small sphere of it in water has no strong, clear peak between 0.5 and 5 eV, but rises to 64 μm² per μm³ by 5 eV. The sphere's plasmon needs ε₁ near −3.5 and a small ε₂.", "From 4.58 eV to 5.14 eV, ε₁ is negative for one polarisation and positive for another, and that is the widest of several such stretches. But to count as hyperbolic it has to be larger in size than ε₂ in both, and no such range is 0.05 eV wide. Within that stretch it comes nearest at 4.76 eV, where ε is 0.94 + 6.6i along a, 0.91 + 6.5i along b and −1.0 + 7.3i along c."]}, "run_times": {"this_property": ["r²SCAN single point with independent-particle optics (12 atoms, 384 k-points, 175 bands, k·p interpolation between the k-points): 3.6 min on 4 vCPUs (AMD EPYC)."]}}